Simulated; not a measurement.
{"formula": "RaCe2VO5", "space_group": "Immm", "property": "altermagnetism and spin splitting", "method": {"name": "r²SCAN+U (U = 1 eV on Ce and 1 eV on V)", "program": "dft", "known_error": "Its classing of a given order agreed with a second analysis for all 137 antiferromagnets in our tests, so it is as sure as the calculated order and structure."}, "notes": ["The values leave out spin–orbit coupling.", "The remaining notes are on the crystal's structure and ground state.", "Nearly all the compounds of Ra from which the hull is built are copies of like elements' compounds, so a missing competing phase is likelier than usual.", "In our tests on oxides, the gap in r²SCAN with a U missed measured ones by 0.5 eV on average, and was about as often too wide as too narrow.", "r²SCAN+U can choose the wrong magnetic order, or give one to a crystal that really has none."], "caution": "The crystal's structure or ground state is in some doubt; see the notes after the results.", "structure": {"cell": {"a": 3.994, "b": 6.021, "c": 11.66}, "sites": [["Ra", "2a", 0, 0, 0], ["Ce", "4j", 0.5, 0, 0.2955], ["V", "2c", 0.5, 0.5, 0], ["O", "2d", 0.5, 0, 0.5], ["O", "8l", 0, 0.2353, 0.356]], "relaxed_in": "r²SCAN+U (U = 1 eV on Ce and 1 eV on V)", "starting_structure": "a guess, made by putting other elements into another crystal's structure, with its cell estimated from like compounds, by learned potentials and a fit to DFT's volumes"}, "values": {"is_altermagnet": false, "largest_spin_moment_within_a_sphere_μB": 1.95}, "ground_state": {"method": "r²SCAN+U", "program": "dft", "energy_above_hull_meV_per_atom": 9, "magnetic_order": "antiferromagnetic"}, "notes_on_the_results": {"notes": ["In the calculated order, V spins are opposed in all of the V–V pairs at 3.99 Å. In the calculated order, Ce spins are opposed in half of the Ce–Ce pairs at 3.77 Å and in all at 3.99 Å. The real crystal's pattern can be another.", "It isn't an altermagnet, since a translation takes one spin's atoms to the other's, which makes the two spins' bands the same at every k-point. None of the orders that were searched is one.", "The remaining notes are on the crystal's structure and ground state.", "The lowest calculated mixture of competing phases rests on the fitted energy of V, with which that metal's compounds are usually off by 0.1 eV for each of its atoms, and seldom by over 0.3. Alloys and other metal-rich compounds of V are left out in r²SCAN+U, and one of them might lower the mixture."]}}